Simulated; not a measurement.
{"series": "on α-cristobalite SiO₂(101) with 4.9 single silanols per nm²: first Sb(NMe₂)₃ binds at O–H and loses NMe₂ as HNMe₂; and in this step the radical R takes a hydrogen from the grafted group's NMe₂", "what_changes": "the radical R", "about": "These values are gathered from the members' own records, and the series may have further members that aren't given here. A pair of members is compared in the methods that have both. The methods disagree on it if two put it in opposite orders, each by more than any stated margin, and it's otherwise too close to tell if one is within that margin. Signs are counted likewise. A percentage is null where the mean size is within the margin. Agreement between methods doesn't show that they're right.", "quantities": [{"quantity": "the reaction energy, in eV", "methods_and_checks": ["Plane-wave PAW DFT on slabs in the DFT code, with no zero-point terms. A learned potential proposed the structures, r²SCAN+rVV10 converged them, and any other method is a single point on those. This sort of step hasn't been checked against measurements. Where 17 of our saddles' energies from the gas were set against experiments, mostly for small molecules on silicon and metals, r²SCAN+rVV10 was off by 0.38 eV on average (70% of their mean size), and too low in 16. On the same structures the error was 0.30 eV (55%) in rev-vdW-DF2, 0.28 eV (51%) in RPBE. RPBE has no dispersion term, so can put a state that dispersion binds, as it does a large adsorbed molecule, far too high. The methods' agreement is therefore also counted without it."], "members": [{"member": "H", "note": "Its radical was aimed by rule, with no wider search.", "r²SCAN+rVV10": -0.67, "HSE06-D3(BJ)": -0.46, "rev-vdW-DF2": -0.79, "RPBE": -0.74, "ωB97M-V": -0.46}, {"member": "O", "r²SCAN+rVV10": -0.66, "HSE06-D3(BJ)": -0.56, "rev-vdW-DF2": -0.73, "RPBE": -0.86, "ωB97M-V": -0.45}], "agreement": {"margin": 0.03, "all methods but RPBE": {"on_each_member's_sign": {"agree": 2, "disagree": 0}, "on_each_pair's_order": {"agree": 0, "disagree": 1}}, "all methods": {"on_each_member's_sign": {"agree": 2, "disagree": 0}, "on_each_pair's_order": {"agree": 0, "disagree": 1}}, "HSE06-D3(BJ) against r²SCAN+rVV10": {"on_each_member's_sign": {"agree": 2, "disagree": 0}, "on_each_pair's_order": {"agree": 0, "disagree": 0, "too_close_to_tell": 1}, "mean_difference": 0.155, "mean_absolute_difference_as_percent_of_the_mean_size": 23.3, "mean_absolute_difference_in_changes_between_members_as_percent_of_their_mean_size": null}, "rev-vdW-DF2 against r²SCAN+rVV10": {"on_each_member's_sign": {"agree": 2, "disagree": 0}, "on_each_pair's_order": {"agree": 0, "disagree": 0, "too_close_to_tell": 1}, "mean_difference": -0.095, "mean_absolute_difference_as_percent_of_the_mean_size": 14.3, "mean_absolute_difference_in_changes_between_members_as_percent_of_their_mean_size": null}, "ωB97M-V against r²SCAN+rVV10": {"on_each_member's_sign": {"agree": 2, "disagree": 0}, "on_each_pair's_order": {"agree": 0, "disagree": 0, "too_close_to_tell": 1}, "mean_difference": 0.21, "mean_absolute_difference_as_percent_of_the_mean_size": 31.6, "mean_absolute_difference_in_changes_between_members_as_percent_of_their_mean_size": null}, "RPBE against r²SCAN+rVV10": {"on_each_member's_sign": {"agree": 2, "disagree": 0}, "on_each_pair's_order": {"agree": 0, "disagree": 0, "too_close_to_tell": 1}, "mean_difference": -0.135, "mean_absolute_difference_as_percent_of_the_mean_size": 20.3, "mean_absolute_difference_in_changes_between_members_as_percent_of_their_mean_size": null}}}]}